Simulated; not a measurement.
{"series": "Ta*, on the clean faces of conductors", "what_changes": "the face", "about": "These values are gathered from the members' own records, and the series may have further members that aren't given here. A pair of members is compared in the methods that have both. The methods disagree on it if two put it in opposite orders, each by more than any stated margin, and it's otherwise too close to tell if one is within that margin. Signs are counted likewise. A percentage is null where the mean size is within the margin. Agreement between methods doesn't show that they're right.", "quantities": [{"quantity": "the energy of Ta(solid) → Ta*, in eV", "methods_and_checks": ["Plane-wave PAW DFT. rev-vdW-DF2 made the structures and vibrations, from starts that learned potentials proposed, and r²SCAN+rVV10, optB88-vdW and RPBE are single points on those structures. optB88-vdW is close kin to rev-vdW-DF2, so their agreement shows little, and RPBE has no dispersion, so it binds large fragments too weakly. A star marks what is adsorbed. Each fragment is alone in its cell on a clean face, where a film that grows is crowded and rough. Energies are electronic, with no zero-point energy unless they say so. Against 9 binding energies of H, O and small molecules on Ru, Rh and Ir, derived from measurements, the mean absolute error was 0.33 eV (29% of the mean size) in rev-vdW-DF2, 0.49 (43%) in r²SCAN+rVV10, 0.33 (29%) in optB88-vdW and 0.29 (25%) in RPBE. In rev-vdW-DF2, all of them were too strong. RPBE's error is mostly that of NH₃ and two alkanes, which it binds too weakly or not at all. In rev-vdW-DF2, 7 differences between them of over 0.2 eV (0.61 on average) were 25% off, and 100% had the right sign. So rev-vdW-DF2 missed our pass mark (0.2 eV and 25%, with differences under 50% off and 85% right in sign). Trends between faces are barely tested. No measured case had a halogen, a precursor or a large ligand, or was on Mo or a compound."], "members": [{"member": "Al₃Ta(110)", "rev-vdW-DF2": 2.2, "r²SCAN+rVV10": 2.41, "optB88-vdW": 2.14, "RPBE": 2.03}, {"member": "TaSi₂(10-12)", "rev-vdW-DF2": 0.92, "r²SCAN+rVV10": 0.87, "optB88-vdW": 0.95, "RPBE": 0.74}, {"member": "ε-TaN(10-11)", "rev-vdW-DF2": 1.6, "r²SCAN+rVV10": 1.78, "optB88-vdW": 1.56, "RPBE": 1.72}], "agreement": {"margin": 0.05, "all methods but RPBE": {"on_each_member's_sign": {"agree": 3, "disagree": 0}, "on_each_pair's_order": {"agree": 3, "disagree": 0}}, "all methods": {"on_each_member's_sign": {"agree": 3, "disagree": 0}, "on_each_pair's_order": {"agree": 3, "disagree": 0}}, "r²SCAN+rVV10 against rev-vdW-DF2": {"on_each_member's_sign": {"agree": 3, "disagree": 0}, "on_each_pair's_order": {"agree": 3, "disagree": 0}, "mean_difference": 0.113, "mean_absolute_difference_as_percent_of_the_mean_size": 9.3, "mean_absolute_difference_in_changes_between_members_as_percent_of_their_mean_size": 20.3}, "optB88-vdW against rev-vdW-DF2": {"on_each_member's_sign": {"agree": 3, "disagree": 0}, "on_each_pair's_order": {"agree": 3, "disagree": 0}, "mean_difference": -0.0233, "mean_absolute_difference_as_percent_of_the_mean_size": 2.8, "mean_absolute_difference_in_changes_between_members_as_percent_of_their_mean_size": 7.0}, "RPBE against rev-vdW-DF2": {"on_each_member's_sign": {"agree": 3, "disagree": 0}, "on_each_pair's_order": {"agree": 3, "disagree": 0}, "mean_difference": -0.0767, "mean_absolute_difference_as_percent_of_the_mean_size": 10.0, "mean_absolute_difference_in_changes_between_members_as_percent_of_their_mean_size": 23.4}}}]}